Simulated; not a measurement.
{"formula": "TeO2", "space_group": "P4_12_12", "property": "Seebeck coefficient against doping and temperature", "of": {"carriers": "holes"}, "method": {"name": "Boltzmann equation at a constant relaxation time, on r²SCAN's bands with spin–orbit coupling", "program": "The DFT code and BoltzTraP2 26.3.1"}, "notes": ["BoltzTraP2 interpolated the bands from 308 k-points that symmetry leaves distinct, and misses further points near the edges by about 1 meV.", "Each mass is that of one parabolic band with as many holes and the same conductivity or Seebeck coefficient.", "The values without an axis are for grains of all orientations side by side.", "While one sign of carrier conducts, the coefficient depends on how the relaxation time changes with energy, and not on its length. The second set of values has scattering in proportion to the density of states, which in doped crystals missed measurements by more, nearly always falling short, and sometimes had the wrong sign.", "Doping only moves the Fermi level in the static crystal's bands, which is crude at 10²¹ per cm³. Phonon drag and polarons are left out, and whether the crystal can be so doped or so heated isn't calculated.", "The remaining notes are on the crystal's structure and ground state.", "The gap in r²SCAN is typically 20 to 30% too narrow, by our tests."], "caution": "Some of these results are doubtful; see the notes after them.", "values": {"net_doping_per_cm3": [1e+18, 1e+19, 1e+20, 1e+21], "seebeck_coefficient_microvolt_per_K": {"300 K": [727, 528, 331, 144], "600 K": [798, 600, 402, 206], "900 K": [832, 634, 436, 238]}, "seebeck_coefficient_with_scattering_by_density_of_states_microvolt_per_K": {"300 K": [684, 486, 291, 120], "600 K": [771, 573, 375, 185], "900 K": [814, 616, 417, 222]}, "seebeck_coefficient_by_axis_microvolt_per_K": {"a": {"300 K": [717, 519, 322, 134], "600 K": [786, 588, 390, 194], "900 K": [823, 624, 426, 229]}, "c": {"300 K": [744, 546, 349, 161], "600 K": [816, 617, 419, 222], "900 K": [844, 646, 448, 248]}}, "conductivity_over_relaxation_time_1e18_per_ohm_m_s": {"300 K": [0.012, 0.12, 1.2, 11], "600 K": [0.011, 0.1, 1.0, 10], "900 K": [0.0095, 0.095, 0.94, 9.2]}, "conductivity_over_relaxation_time_by_axis_1e18_per_ohm_m_s": {"a": {"300 K": [0.011, 0.11, 1.1, 10], "600 K": [0.0093, 0.093, 0.93, 8.7], "900 K": [0.008, 0.08, 0.79, 7.6]}, "c": {"300 K": [0.012, 0.12, 1.2, 13], "600 K": [0.013, 0.13, 1.3, 13], "900 K": [0.012, 0.12, 1.2, 12]}}, "fermi_level_below_the_valence_band_top_eV": {"300 K": [-0.16, -0.1, -0.04, 0.04], "600 K": [-0.37, -0.25, -0.13, 0.01], "900 K": [-0.59, -0.41, -0.23, -0.04]}, "conductivity_mass_in_electron_masses": {"300 K": [2.4, 2.4, 2.4, 2.5], "600 K": [2.7, 2.7, 2.7, 2.8], "900 K": [3.0, 3.0, 3.0, 3.1]}, "seebeck_mass_in_electron_masses": {"300 K": [6.1, 6.1, 6.1, 5.8], "600 K": [5.3, 5.3, 5.3, 5.1], "900 K": [4.6, 4.6, 4.6, 4.4]}, "highest_power_factor_over_relaxation_time_1e10_W_per_m_K2_s": {"300 K": 23, "600 K": 43, "900 K": 52}, "doping_at_that_power_factor_per_cm3": {"300 K": 8e+20, "600 K": 1e+21, "900 K": 1e+21}, "seebeck_coefficient_at_that_power_factor_microvolt_per_K": {"300 K": 162, "600 K": 206, "900 K": 238}, "gap_of_these_bands_eV": 3.34}, "structure": {"cell": {"a": 4.845, "c": 7.704}, "sites": [["Te", "4a", 0.0299, 0.0299, 0], ["O", "8b", 0.1389, 0.262, 0.184]], "relaxed_in": "r²SCAN", "starting_structure": "a calculated one from the Materials Project"}, "ground_state": {"method": "r²SCAN", "program": "dft", "energy_above_hull_meV_per_atom": 0, "magnetic_order": "none"}, "notes_on_the_results": {"notes": ["The bands have a gap of 3.34 eV, against a gap of 3.43 eV without spin–orbit coupling.", "Within 0.3 eV of their top, the valence bands have maxima at a point near k = (0.35, 0.02, 0) (2 valleys), at a point near k = (0.35, 0.02, 0) (2 valleys), at a point near k = (0.5, 0.17, 0.02) (2 valleys, 0.13 eV lower), at a point near k = (0.5, 0.15, 0.02) (2 valleys, 0.13 eV lower) and further off at other points. Here k is in the reciprocal axes of the conventional cell. Valleys with a barrier of under 15 meV between them count as one.", "The highest power factor is sought among the dopings of 10¹⁷ to 10²¹ per cm³ that give the coefficient the carriers' own sign, and leave the Fermi level within 0.5 eV of the gap. At 600 and 900 K it is still rising at one of those limits.", "The remaining notes are on the crystal's structure and ground state.", "The crystal's relaxation began in space group P2_12_12_1 with 12 atoms in the primitive cell, and ended within 0.03 Å of the higher symmetry of space group P4_12_12."], "on_the_method": {"known_error": "In our only tests with gaps over 1 eV in r²SCAN, on three oxides and TiCoSb, whose gaps reach 2.2 eV, it fell short of all 14 measured coefficients, typically by a third."}}, "run_times": {"this_property": ["r²SCAN+SOC single point with band energies, 3 runs (12 atoms, 75 k-points): from 20 s (bands at 61 k-points) to 60 s (bands at 225 k-points) on 16 vCPUs (AMD EPYC), summing to 1.7 min.", "BoltzTraP2, band interpolation and Boltzmann transport (12 atoms, 20 bands, 308 irreducible k-points): 6 s on 4 vCPUs (AMD EPYC).", "BoltzTraP2, band interpolation and search for valleys (12 atoms, 20 bands, 308 irreducible k-points): 3 s on 4 vCPUs (AMD EPYC).", "Together these used 28 vCPU-minutes."]}}